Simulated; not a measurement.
{"material": "amorphous SiO₂/largely crystalline HfO₂ with an oxide layer of 75% Lu and 25% Ba", "family": "dipole layers between amorphous silica and largely crystalline hafnia", "design": {"dopant": "Lu", "codopant": "Ba", "share": 25}, "added_cations_1e14_per_cm2": {"Ba": 1.81, "Lu": 5.44}, "method": "Learned potentials made this structure. NEP89 quenched the two films, and PET-MAD relaxed them, and then, with every mass set to 25 u, melted the middle of the stack at 5000 K, held it at 3200 K for 4.5 ps, cooled it to 1400 K in 9 ps and then to 100 K, and relaxed it. r²SCAN at 500 eV (PAW, Γ point, dipole correction) then relaxed it for up to 12 steps, towards 0.12 eV/Å. Atoms tagged 0 stayed where the potentials put them, and those tagged 2 moved as one body. The undoped stacks' and crystalline oxides' values were calculated beforehand in the DFT code, with the same PAW files. A threshold shift is the vacuum step of a blank, which is the same stack with a layer of HfO₂, less this stack's.", "check_against_measurements": "This method missed its check: for six elements, differences between mean shifts were 0.32 V off, where 0.25 was allowed and predicting no change gives 0.44. That supports a large change's direction, and not its size. The other quantities are unchecked. No measured shift was compared for Ba. No measured shift was compared for Lu.", "limits": "There is no silicon channel, gate metal or fixed charge, and the layer was put at the interface by hand. The potentials have no explicit long-range electrostatics. PET-MAD's energies favour large dipoles more than r²SCAN's do, so it probably exaggerates differences between layers. The slab's free faces can set its gap. The melt's height is fixed by an assumed volume for each oxide, which the added thickness mostly repeats.", "note": "This is one small glass. Its step scatters from glass to glass by 0.6 to 1.2 V, depending on the layer, so only the mean of many is a prediction. A state's shares are as the DFT code divides it among the atoms, and another division would give other shares.", "zero_of_the_shifts": "The blank only adds HfO₂ to HfO₂, which should shift nothing, yet its vacuum step lies 0.26 ± 0.05 V from that of the stack with no layer, for an unknown cause. So the zero of these shifts is unsure by about that much, and those from the blank were mostly more negative than the measured ones.", "threshold_shift_of_all_cells_V": {"mean": -0.548, "standard_error": 0.073, "cells": 128, "mean_from_the_stack_with_no_layer": -0.284}, "r2SCAN": {"vacuum_step_hafnia_less_silica_eV": -0.801, "slab_gap_eV": 4.046, "highest_filled_state_shares": {"O": 0.95, "Si": 0.0, "Hf": 0.05, "Lu": 0.0, "Ba": 0.0}, "lowest_empty_state_shares": {"O": 0.42, "Si": 0.0, "Hf": 0.51, "Lu": 0.08, "Ba": 0.0}, "threshold_shift_V": -1.057, "largest_force_left_eV_per_angstrom": 0.091, "dopants": {"Ba": {"effective_coordination_number": 4.85, "oxygen_bond_angstrom": 2.712, "share_of_its_oxygens_on_Si": 0.5, "share_of_its_oxygens_on_Hf": 0.67}, "Lu": {"effective_coordination_number": 5.48, "oxygen_bond_angstrom": 2.239, "share_of_its_oxygens_on_Si": 0.32, "share_of_its_oxygens_on_Hf": 0.75}}, "Si_O_Si_bridges": 42, "oxygens_on_one_Si": 11, "O_O_bonds": 0}, "structure_from_the_learned_potentials": {"cell_angstrom": [10.5, 10.5, 29.0], "elements": "O O Si O Si O O O O O Si Si O O O O O O O Si O O Si O O O O O Si O O O O Si O Si O Si O O Si O O O Si O O O Si O Si Si Si Si Si O O O O O O O O O Si Si Si Si O Si O Si Hf O O O Hf Hf O O O O O O Hf Hf O O O O O O O O O O O O O O O Hf Hf O O Hf Hf O O Hf Hf O O O Hf O O Hf Hf Hf O Hf O O O O O Hf O O Hf Hf O Hf O O O O Hf Hf O O Hf Hf O O O Lu Lu Ba O O Lu O O O Lu O Lu Lu O Ba O", "tags": "0001001101111000001110110011010100000101011001001011111111001111100000001122122121212221211112212222221121111222212211221121211222112111121211121111111111111111111", "positions_angstrom": [[3.497, 2.172, 6.307], [4.709, 10.22, 8.634], [0.591, 2.062, 8.669], [7.373, 2.507, 9.39], [2.102, 1.363, 6.317], [1.678, 7.81, 5.209], [0.825, 2.015, 10.276], [3.022, 3.443, 10.7], [9.574, 1.588, 8.325], [8.627, 0.326, 10.506], [6.87, 3.993, 9.802], [9.418, 5.11, 11.429], [5.616, 4.035, 10.849], [1.025, 2.388, 5.652], [9.637, 4.157, 6.4], [4.038, 8.484, 5.861], [7.383, 0.137, 8.276], [5.687, 0.768, 6.467], [4.85, 8.248, 10.671], [4.111, 4.522, 11.289], [10.109, 6.146, 10.385], [10.448, 8.305, 8.942], [4.564, 1.002, 9.596], [8.18, 4.495, 10.59], [1.365, 6.654, 7.59], [8.922, 6.267, 8.021], [8.294, 8.066, 10.144], [2.338, 7.878, 9.864], [2.509, 8.99, 5.967], [0.098, 5.647, 14.46], [2.26, 10.498, 5.442], [3.129, 0.89, 10.318], [4.19, 7.248, 8.238], [8.236, 1.189, 9.144], [9.948, 6.637, 5.674], [6.011, 10.142, 7.608], [7.526, 5.428, 5.98], [3.857, 7.313, 9.816], [5.747, 3.474, 6.382], [5.588, 7.219, 13.065], [4.978, 2.168, 6.922], [1.363, 10.409, 14.271], [8.702, 5.933, 12.634], [4.911, 2.234, 8.565], [9.001, 5.64, 6.529], [8.161, 4.493, 14.854], [5.216, 6.1, 6.342], [1.629, 1.094, 7.866], [2.072, 1.342, 14.204], [0.963, 3.523, 8.029], [5.439, 8.459, 12.164], [9.388, 7.145, 9.325], [5.991, 0.397, 12.247], [2.276, 2.062, 11.007], [8.97, 5.766, 14.214], [3.849, 5.854, 10.444], [3.664, 4.68, 12.84], [2.147, 1.931, 12.634], [6.573, 4.87, 8.435], [2.074, 9.091, 7.52], [4.806, 9.877, 12.786], [5.622, 1.021, 10.804], [1.135, 2.546, 14.794], [6.885, 9.42, 11.821], [8.467, 9.317, 11.189], [6.244, 4.941, 6.828], [4.938, 7.596, 6.87], [1.471, 7.997, 8.515], [6.199, 8.6, 7.142], [1.042, 6.544, 5.991], [1.518, 5.007, 5.707], [0.704, 3.779, 6.427], [9.811, 5.149, 19.317], [1.571, 8.359, 19.716], [6.341, 6.642, 21.975], [9.841, 4.12, 21.786], [6.417, 1.45, 19.691], [8.091, 5.527, 22.268], [8.087, 9.406, 23.721], [4.341, 0.78, 20.109], [6.341, 4.118, 21.784], [9.511, 7.141, 18.91], [2.84, 6.642, 21.977], [1.215, 0.685, 20.041], [4.59, 5.528, 22.267], [1.089, 0.28, 22.253], [8.094, 6.967, 23.788], [0.13, 3.178, 18.982], [9.84, 1.399, 21.967], [5.24, 3.06, 19.275], [7.946, 2.328, 18.553], [7.509, 8.965, 17.088], [4.161, 8.399, 19.256], [4.588, 9.407, 23.725], [4.591, 6.967, 23.791], [0.203, 5.1, 17.348], [6.338, 9.37, 21.772], [4.589, 4.153, 23.737], [9.841, 6.645, 21.966], [4.588, 1.712, 23.782], [9.841, 9.373, 21.77], [6.341, 8.117, 23.358], [7.818, 3.438, 16.573], [2.653, 6.594, 17.642], [2.84, 9.368, 21.771], [0.966, 3.3, 16.868], [2.857, 6.744, 19.564], [6.203, 6.807, 18.007], [6.787, 1.357, 13.153], [1.089, 5.528, 22.266], [9.841, 8.115, 23.353], [1.091, 4.154, 23.738], [1.09, 1.711, 23.784], [8.129, 0.557, 20.276], [2.84, 8.116, 23.358], [2.84, 1.394, 21.966], [10.462, 4.085, 12.112], [1.34, 6.411, 16.165], [9.84, 2.861, 23.366], [6.34, 2.86, 23.364], [9.668, 0.06, 18.229], [5.526, 8.804, 17.722], [8.089, 4.153, 23.74], [9.611, 2.445, 16.47], [2.839, 4.118, 21.782], [4.471, 5.53, 20.017], [9.058, 10.35, 15.223], [4.589, 0.278, 22.252], [1.086, 6.966, 23.788], [6.34, 1.395, 21.97], [9.819, 1.49, 19.631], [8.129, 0.381, 16.853], [8.09, 1.711, 23.786], [0.108, 8.771, 18.423], [1.208, 5.573, 20.105], [1.698, 9.652, 17.517], [8.179, 4.985, 17.807], [1.089, 9.406, 23.724], [2.871, 9.966, 19.205], [8.09, 0.281, 22.252], [5.845, 4.068, 17.03], [7.94, 5.212, 20.169], [6.241, 5.002, 18.943], [2.84, 2.86, 23.362], [9.482, 9.22, 12.411], [4.716, 8.369, 16.029], [1.9, 7.822, 14.899], [4.676, 1.954, 16.825], [2.952, 9.536, 15.743], [9.168, 1.75, 13.387], [6.305, 0.265, 18.163], [2.223, 4.648, 15.642], [3.207, 2.766, 19.945], [6.811, 1.737, 16.049], [4.006, 10.464, 17.514], [10.352, 7.904, 16.612], [1.61, 4.305, 13.531], [3.441, 1.246, 15.08], [10.214, 8.823, 14.425], [8.301, 7.026, 17.066], [2.681, 2.659, 17.847], [4.918, 5.958, 15.058], [8.516, 7.142, 14.915]]}, "structure_after_r2SCAN": {"cell_angstrom": [10.5, 10.5, 29.0], "elements": "O O Si O Si O O O O O Si Si O O O O O O O Si O O Si O O O O O Si O O O O Si O Si O Si O O Si O O O Si O O O Si O Si Si Si Si Si O O O O O O O O O Si Si Si Si O Si O Si Hf O O O Hf Hf O O O O O O Hf Hf O O O O O O O O O O O O O O O Hf Hf O O Hf Hf O O Hf Hf O O O Hf O O Hf Hf Hf O Hf O O O O O Hf O O Hf Hf O Hf O O O O Hf Hf O O Hf Hf O O O Lu Lu Ba O O Lu O O O Lu O Lu Lu O Ba O", "tags": "0001001101111000001110110011010100000101011001001011111111001111100000001122122121212221211112212222221121111222212211221121211222112111121211121111111111111111111", "positions_angstrom": [[3.497, 2.172, 6.307], [4.709, 10.22, 8.634], [0.591, 2.062, 8.669], [7.392, 2.516, 9.403], [2.102, 1.363, 6.317], [1.678, 7.81, 5.209], [0.831, 2.059, 10.269], [3.025, 3.544, 10.596], [9.574, 1.588, 8.325], [8.621, 0.34, 10.502], [6.875, 4.0, 9.799], [9.402, 5.193, 11.392], [5.624, 4.018, 10.84], [1.025, 2.388, 5.652], [9.637, 4.157, 6.4], [4.038, 8.484, 5.861], [7.383, 0.137, 8.276], [5.687, 0.768, 6.467], [4.866, 8.317, 10.647], [4.137, 4.563, 11.251], [10.136, 6.157, 10.321], [10.448, 8.305, 8.942], [4.579, 1.003, 9.598], [8.166, 4.532, 10.592], [1.365, 6.654, 7.59], [8.922, 6.267, 8.021], [8.27, 8.076, 10.104], [2.343, 7.893, 9.863], [2.509, 8.99, 5.967], [0.201, 6.062, 14.239], [2.26, 10.498, 5.442], [3.147, 0.963, 10.327], [4.19, 7.248, 8.238], [8.236, 1.189, 9.144], [9.948, 6.637, 5.674], [6.011, 10.142, 7.608], [7.526, 5.428, 5.98], [3.876, 7.365, 9.813], [5.747, 3.474, 6.382], [5.613, 7.198, 12.999], [4.978, 2.168, 6.922], [1.45, 10.617, 14.179], [8.697, 6.121, 12.51], [4.911, 2.234, 8.565], [9.001, 5.64, 6.529], [8.39, 4.707, 14.734], [5.216, 6.1, 6.342], [1.629, 1.094, 7.866], [2.122, 1.565, 14.132], [0.963, 3.523, 8.029], [5.472, 8.467, 12.144], [9.377, 7.162, 9.304], [6.019, 0.392, 12.241], [2.297, 2.169, 10.957], [9.052, 6.05, 14.081], [3.925, 5.912, 10.432], [3.69, 4.734, 12.79], [2.175, 2.127, 12.573], [6.573, 4.87, 8.435], [2.074, 9.091, 7.52], [4.838, 9.876, 12.786], [5.654, 0.985, 10.784], [1.173, 2.75, 14.728], [6.924, 9.419, 11.831], [8.486, 9.319, 11.157], [6.244, 4.941, 6.828], [4.938, 7.596, 6.87], [1.471, 7.997, 8.515], [6.199, 8.6, 7.142], [1.042, 6.544, 5.991], [1.518, 5.007, 5.707], [0.704, 3.779, 6.427], [9.904, 5.48, 19.145], [1.651, 8.69, 19.536], [6.424, 7.034, 21.77], [9.924, 4.511, 21.58], [6.496, 1.839, 19.514], [8.174, 5.919, 22.062], [8.17, 9.798, 23.516], [4.426, 1.124, 19.91], [6.424, 4.51, 21.578], [9.651, 7.454, 18.724], [2.924, 7.034, 21.772], [1.296, 1.014, 19.851], [4.673, 5.92, 22.062], [1.172, 0.671, 22.048], [8.177, 7.359, 23.582], [0.295, 3.496, 18.85], [9.923, 1.791, 21.762], [5.288, 3.441, 19.153], [8.022, 2.84, 18.538], [7.651, 9.33, 17.069], [4.249, 8.734, 19.099], [4.671, 9.799, 23.52], [4.674, 7.358, 23.585], [0.266, 5.359, 17.169], [6.421, 9.762, 21.566], [4.672, 4.545, 23.531], [9.924, 7.036, 21.76], [4.672, 2.103, 23.577], [9.924, 9.765, 21.564], [6.424, 8.509, 23.153], [7.935, 3.758, 16.47], [2.785, 6.865, 17.458], [2.924, 9.76, 21.566], [1.05, 3.547, 16.763], [2.956, 7.086, 19.383], [6.265, 7.135, 17.833], [6.786, 1.386, 13.126], [1.172, 5.919, 22.061], [9.924, 8.507, 23.147], [1.174, 4.545, 23.533], [1.173, 2.103, 23.579], [8.188, 0.884, 20.063], [2.924, 8.508, 23.153], [2.923, 1.786, 21.761], [10.424, 4.182, 12.109], [1.416, 6.681, 16.029], [9.924, 3.252, 23.16], [6.423, 3.252, 23.158], [9.769, 0.408, 18.062], [5.646, 9.166, 17.594], [8.172, 4.545, 23.534], [9.668, 2.629, 16.439], [2.922, 4.51, 21.577], [4.576, 5.916, 19.846], [9.167, 10.564, 15.022], [4.672, 0.67, 22.046], [1.169, 7.358, 23.582], [6.423, 1.786, 21.764], [9.886, 1.834, 19.459], [8.295, 0.695, 16.618], [8.173, 2.103, 23.581], [0.195, 9.112, 18.245], [1.304, 5.924, 19.905], [1.794, 9.936, 17.335], [8.262, 5.357, 17.637], [1.172, 9.798, 23.519], [2.955, 10.294, 19.047], [8.173, 0.673, 22.047], [5.956, 4.344, 16.883], [8.033, 5.62, 19.986], [6.341, 5.339, 18.804], [2.923, 3.252, 23.156], [9.571, 9.209, 12.301], [4.931, 8.717, 15.871], [2.093, 8.043, 14.767], [4.841, 2.19, 16.668], [3.096, 9.777, 15.593], [9.139, 1.994, 13.25], [6.372, 0.748, 17.904], [2.257, 4.898, 15.498], [3.258, 3.114, 19.757], [6.989, 2.07, 15.838], [4.103, 10.736, 17.363], [10.456, 8.184, 16.434], [1.639, 4.512, 13.446], [3.528, 1.485, 14.942], [10.379, 9.005, 14.286], [8.367, 7.371, 16.921], [2.789, 2.928, 17.657], [4.87, 6.205, 15.128], [8.546, 7.404, 14.781]]}, "run_times": ["melt and quench of 2 cells with the learned potential PET-MAD, 64 runs (163 atoms): 1,997 to 6,034 s each on 4 vCPUs (AMD EPYC, Intel Xeon).", "r²SCAN relaxation, 128 runs (163 atoms): 150 to 2,032 s each on 16 vCPUs (AMD EPYC, Intel Xeon).", "HSE06 single point, 4 runs (163 atoms): 460 to 1,134 s each on 16 vCPUs (AMD EPYC, Intel Xeon)."]}